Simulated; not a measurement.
{"fragment": "O2", "formula": "O2", "covered_by": "CH2CHCHCH2*, 2 in the cell, or 2.0 a nm²", "face": "Ru(0001)", "about": "Part of a network of reactions for the thermal atomic layer deposition of Ru on itself. The slab was cut from the crystal at rev-vdW-DF2's lattice (a = 2.711, c = 4.276 Å), and is 6.4 Å thick, with its lowest 50% of atoms held. In rev-vdW-DF2's tests of this slab with Cl, CO and an adatom, a finer k-mesh than the energies' moved an energy of adsorption by up to 0.01 eV (0.5%), a wider cell (where the site was the same) by 0.01 eV (0.6%), and more held layers by 0.07 eV (3.3%), where the percentages are of those energies' mean size.", "method": "Plane-wave PAW DFT in our DFT code. rev-vdW-DF2 made the structures and vibrations, from starts that learned potentials proposed, and r²SCAN+rVV10, optB88-vdW and RPBE are single points on those structures. optB88-vdW is close kin to rev-vdW-DF2, so their agreement shows little. RPBE has no dispersion, so it binds large fragments too weakly, to the slab and to each other. A star marks what is adsorbed. Energies are electronic, with no zero-point energy unless they say so. PET-MAD ran with D3 dispersion. The slab is Ru64, with its lowest 32 atoms held, in a cell of 1.02 nm² by 22.5 Å, with a dipole correction. Its k-mesh is 2×2 shifted for structures and 3×3 shifted for energies, which are extrapolated from a Gaussian smearing of 0.2 eV. Each energy had a search for lower electronic states. rev-vdW-DF2's also tested for a magnet, and the other methods have spin only where it found one. In a bond or a structure the slab's atoms are marked (s) and the layer's (l), and z is from the slab's highest atom under the layer alone. Atoms count as bonded within 1.22 times the sum of their covalent radii plus 0.1 Å, and hollows of different stacking aren't told apart. Wavenumbers are with the slab held still, so by the reduced mass the stretch of a bond to one of its atoms is too low, by up to about half where that atom is much the lighter. The layer is held still too, so the stretch of a heavy atom's bond to one of its light atoms can be several times too low. The layer's copies are spectators, and whatever the equation names is added to them. Every structure has that same count, which stay whole on the slab but are arranged anew, and its energy is taken against the layer alone, as its own search arranged it, which needn't be the lowest way. What is added can squeeze the spectators into the rest of a small cell, which can cost more than on a wide face at this coverage. Only a metal atom that is added, bare or in a complex, may bond to spectators, and not if one of its ligands is their like. Any other bond to one counts as another species, and so as another step. Whether such a layer would form, or last at a process's temperature, isn't tested here.", "the_layer_alone_in_rev-vdW-DF2": {"copies_by_their_bonds": {"C to 1 Ru (×2); C to 2 Ru; C to 3 Ru": 2}}, "known_errors": ["Against 9 binding energies of H, O and small molecules on Ru, Rh and Ir, derived from measurements, the mean absolute error was 0.33 eV (29% of the mean size) in rev-vdW-DF2, 0.49 (43%) in r²SCAN+rVV10, 0.33 (29%) in optB88-vdW and 0.29 (25%) in RPBE. In rev-vdW-DF2, all of them were too strong. RPBE's error is mostly that of NH₃ and two alkanes, which it binds too weakly or not at all. In rev-vdW-DF2, 7 differences between them of over 0.2 eV (0.61 on average) were 25% off, and 100% had the right sign. So rev-vdW-DF2 missed our pass mark (0.2 eV and 25%, with differences under 50% off and 85% right in sign). Trends between faces are barely tested. No measured case had a halogen, a precursor or a large ligand, or was on Mo or a compound.", "That check is of clean faces. Among spectators only two values were checked, water's binding among O on Ru and CO's barrier to burning among O on Rh (with 0.44 of a layer, against the measured 0.5), and the mean absolute error was 0.18 eV (20% of the mean size) in rev-vdW-DF2, 0.33 (37%) in r²SCAN+rVV10, 0.18 (21%) in optB88-vdW and 0.27 (30%) in RPBE. These are too few for a pass.", "A lower arrangement may exist. A fragment that is no step's reactant has seldom had such a start.", "Of 161 random states and tops on covered faces, a search twice as long from another seed found one lower by over 0.1 eV for 29 (18%), by 1.12 eV at most, and only a higher one for 25. It found one for 1 of the 2 that had none.", "In 14 random cases with no spin in the narrower cells, VASP's r²SCAN+rVV10 gave the saddles' heights over their two ends within 0.008 eV of this program's on average (1.0% of their mean size), and 0.04 eV at worst."], "search": "The learned potential PET-MAD relaxed 56 starts, and then 32 changes to the lowest. The starts brought the free molecule down onto the layer or into a hole in it, or took its poses from the clean face, so a lower form may lie behind a barrier. One more had DFT's state on the clean face, held while the spectators settled. Some were set aside, as it broke up (5 starts). Another learned potential relaxed the lowest again. DFT relaxed 5 of the proposed structures.", "reaction": "O2(g) → O2*", "its_energy_eV": {"covered": {"rev-vdW-DF2": -2.29, "r²SCAN+rVV10": -2.23, "optB88-vdW": -2.35, "RPBE": -1.46, "range": "0.89 eV, 43% of their mean size (0.12 eV without RPBE)", "signs": "agree"}}, "in_rev-vdW-DF2": {"bonded": "O to 1 Ru (×2)", "bonds_to_the_slab_Å": {"O1–Ru(s)": [1.99], "O2–Ru(s)": [1.97]}, "own_bonds_Å": {"O1–O2": 1.44}, "bader_charge_e": -0.89, "bader_charges_e": {"O1": -0.44, "O2": -0.45}, "work_function_eV": {"the_layer_alone": 3.98, "with_it": 4.3}, "wavenumbers_cm-1": "94 143 222 416 495 637", "to_the_nearest_spectators_Å": ["O1–H(l) 2.46", "O2–H(l) 2.80"], "structure_Å": "O1 0.00 0.00 1.90; O2 0.55 -1.34 1.87; Ru(s) -0.33 0.56 0.03; Ru(s) 0.95 -1.73 -0.01; H(l) -2.37 -0.32 2.48; H(l) 2.36 -3.32 2.64"}, "notes": ["So that value says nothing of the layer's effect, and isn't given."], "doubts": ["Some of these results are doubtful; see the notes after them."], "notes_on_the_results": {"doubts": ["In rev-vdW-DF2 3 of 5 starts of O2* didn't stay as they were. The lowest of those became 2 O*, 3.00 eV below the given state, which may be short-lived."]}, "run_times": ["a search for a fragment's layers with the learned potential PET-MAD (124 atoms): 1,649 s on 16 vCPUs (AMD EPYC).", "anneals by molecular dynamics, and relaxations with a learned potential, and not DFT (84 atoms): 85 s on one shared H100.", "relaxations with a learned potential, and not DFT, 2 runs (84 to 86 atoms): 1 to 2 s each on one shared H100.", "rev-vdW-DF2 relaxation of a slab in our DFT code, 9 runs (84 to 86 atoms): 66 to 369 s each on 16 vCPUs (AMD EPYC, Intel Xeon).", "rev-vdW-DF2 single point on a slab in our DFT code, with a search for lower electronic states, 4 runs (84 to 86 atoms): 41 to 842 s each on 16 vCPUs (AMD EPYC, Intel Xeon).", "a search for a fragment's poses with the learned potential PET-MAD (66 atoms): 117 s on 16 vCPUs (AMD EPYC).", "a search for a fragment's poses among spectators with the learned potential PET-MAD (86 atoms): 251 s on 16 vCPUs (AMD EPYC).", "a search for spectators' places around a held fragment with the learned potential PET-MAD (86 atoms): 133 s on 16 vCPUs (Intel Xeon).", "r²SCAN+rVV10 single point on a slab in our DFT code, with a search for lower electronic states, 2 runs (84 to 86 atoms): 173 to 284 s each on 16 vCPUs (AMD EPYC, Intel Xeon).", "optB88-vdW single point on a slab in our DFT code, with a search for lower electronic states, 2 runs (84 to 86 atoms): 76 to 183 s each on 16 vCPUs (AMD EPYC, Intel Xeon).", "RPBE single point on a slab in our DFT code, with a search for lower electronic states, 2 runs (84 to 86 atoms): 71 to 98 s each on 16 vCPUs (Intel Xeon).", "rev-vdW-DF2 force constants of an adsorbate by finite differences in our DFT code (86 atoms): 207 s on 16 vCPUs (AMD EPYC)."]}